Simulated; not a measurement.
{"formula": "Li2AgSiF8", "space_group": "Cmmm", "property": "effective masses", "method": {"name": "r²SCAN without spin–orbit coupling or phonons, as the bare bands' conductivity masses, averaged over each edge's carriers at 300 K", "program": "The DFT code and BoltzTraP2 26.3.1"}, "notes": ["A carrier's mass is the harmonic mean over directions.", "The distance to the next band is the least at one k-point, among the states within 0.1 eV of the edge.", "The masses are averaged over magnetic domains.", "The moments are held in their order, which a real crystal may have lost at 300 K. Another order, even of nearly the same energy, can halve or double a heavy mass.", "Values are capped at 50 mₑ. A heavier mass is only rough, and the interpolation's noise can make it far too light.", "The remaining notes are on the crystal's structure and ground state.", "r²SCAN can choose the wrong magnetic order, or give one to a crystal that really has none."], "caution": "Some of these results are doubtful; see the notes after them.", "structure": {"cell": {"a": 6.318, "b": 6.413, "c": 6.454}, "sites": [["Li", "4k", 0, 0, 0.2502], ["Ag", "2b", 0.5, 0, 0], ["Si", "2c", 0.5, 0, 0.5], ["F", "4i", 0, 0.1864, 0], ["F", "4j", 0, 0.2381, 0.5], ["F", "8o", 0.3104, 0, 0.3117]], "relaxed_in": "r²SCAN", "starting_structure": "a calculated one from the Alexandria database"}, "values": {"electron_mass_mₑ": 16, "electron_masses_by_direction_mₑ": {"along b": 8.7, "along c": 18, "along a": "over 50"}, "electron_density_of_states_mass_mₑ": 17, "effective_density_of_conduction_states_at_300_K_per_cm3": 1.7e+21, "distance_to_the_next_conduction_band_of_its_spin_eV": 4.51, "hole_mass_mₑ": 3.3, "hole_masses_by_direction_mₑ": {"along b": 1.1, "along c": 29, "along a": "over 50"}, "hole_density_of_states_mass_mₑ": 13, "effective_density_of_valence_states_at_300_K_per_cm3": 1.1e+21, "distance_to_the_next_valence_band_of_its_spin_eV": 0.37}, "ground_state": {"method": "r²SCAN", "program": "dft", "energy_above_hull_meV_per_atom": 48, "magnetic_order": "antiferromagnetic"}, "notes_on_the_results": {"notes": ["Electrons: 8.74 mₑ along b, 17.9 along c and 67 along a, with a harmonic mean of 16.2. Their density-of-states mass, with all bands and valleys, is 16.9 mₑ. At the edge's own wavevector, the next band of its spin lies 6.25 eV higher. Among the states within 0.1 eV of the edge, that vertical distance falls to about 4.51 eV.", "Holes: 1.15 mₑ along b, 28.8 along c and 100 along a, with a harmonic mean of 3.29. Their density-of-states mass, with all bands and valleys, is 12.8 mₑ. At the edge's own wavevector, the next band of its spin lies 0.58 eV lower. Among the states within 0.1 eV of the edge, that vertical distance falls to about 0.37 eV.", "The gap of these bands, 1.30 eV, is well under HSE06's, 3.05, so their edges may be other states than the real ones, or have other shapes.", "The magnetic cell is twice as large as the crystal's primitive cell. That folds the bands, so the next band can be the same one, brought from another wavevector.", "The remaining notes are on the crystal's structure and ground state.", "Without a U, the gap in r²SCAN of a compound with moments on an open d shell can be several times too narrow."], "on_the_method": {"known_error": "We have no test on magnets or on bands as narrow as its electrons' and holes', whose masses depend strongly on the functional, and whose real carriers often hop as small polarons."}}, "run_times": {"this_property": ["r²SCAN single point with band energies, 6 runs (24 atoms, 128 k-points, spin-polarised): from 13 s (bands at 1 k-point) to 67 s (bands at 320 k-points) on 16 vCPUs (Intel Xeon), summing to 4.3 min.", "BoltzTraP2, band interpolation and Boltzmann transport (24 atoms, 6 bands, 599 irreducible k-points): 9 s on 4 vCPUs (AMD EPYC).", "Together these used 70 vCPU-minutes."]}}